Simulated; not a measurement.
{"formula": "C2H8Cl5Hg2N", "space_group": "P2_1/c", "property": "refractive index and optical absorption", "method": {"name": "r²SCAN+rVV10 by independent particles, moved to HSE06's gap, without excitons, local fields, phonons or spin–orbit coupling", "program": "dft", "known_error": "In our tests on 54 crystals with direct gaps over 1.2 eV, it missed the refractive index measured below the gap by 3% on average, while Abbe numbers were about a quarter too high, and absorption near the edge was often only half the measured."}, "notes": ["Local fields would lower the index and the absorption most for light polarised perpendicular to its chains. If p, d or f levels of Hg form a band edge, spin–orbit coupling mixes them, which can brighten a weak or forbidden transition, though not one that parity forbids, and can shrink the spread between polarisations.", "The onsets share the error of HSE06's gap. In our tests on 150 semiconductors to which it gave 1 to 4 eV, HSE06 missed the measured gap by 0.3 eV on average, and was up to about 1 eV too narrow in ionic ones.", "The remaining notes are on the crystal's structure and ground state.", "The gap in r²SCAN+rVV10 is typically 20 to 30% too narrow, by our tests."], "values": {"refractive_index_at_long_wavelengths": 1.81, "electronic_permittivity": 3.26, "refractive_index_at_589_nm": 1.84, "refractive_index_at_589_nm_by_polarisation": {"at 6° from c": 1.8, "along b": 1.81, "nearly perpendicular to the bc plane": 1.92}, "birefringence_at_long_wavelengths": 0.116, "birefringence_at_589_nm": 0.122, "abbe_number": 28, "onset_of_direct_absorption_at_1_per_μm_eV": 4.12, "onset_above_band_gap_eV": 0.34, "onset_of_direct_absorption_at_10_per_μm_eV": 4.81, "direct_absorption_at_589_nm_per_μm": 0, "efficiency_of_an_ideal_solar_cell_0.5_μm_thick_by_direct_absorption_percent": 0.0}, "structure": {"cell": {"a": 10.381, "b": 6.867, "c": 16.427, "beta": 112.01}, "sites": [["N", "4e", 0.0984, 0.1863, 0.1535], ["H", "4e", -0.0074, 0.5508, 0.6803], ["H", "4e", 0.0377, 0.1819, 0.5293], ["H", "4e", 0.0795, 0.6007, 0.6073], ["H", "4e", 0.0438, 0.2144, 0.6747], ["H", "4e", 0.079, 0.537, 0.4295], ["H", "4e", 0.1925, 0.1746, 0.0606], ["H", "4e", 0.1964, 0.0921, 0.6091], ["H", "4e", 0.1898, 0.1556, 0.2055], ["Hg", "4e", 0.3347, 0.6158, 0.9068], ["Hg", "4e", 0.496, 0.1026, 0.8545], ["C", "4e", 0.0166, 0.0041, 0.1257], ["C", "4e", 0.1339, 0.2213, 0.5828], ["Cl", "4e", 0.1115, 0.4641, 0.8551], ["Cl", "4e", 0.2782, 0.7261, 0.5571], ["Cl", "4e", 0.2686, 0.5414, 0.2966], ["Cl", "4e", 0.4049, 0.0478, 0.269], ["Cl", "4e", 0.4351, 0.2452, 0.5199]], "relaxed_in": "r²SCAN+rVV10", "starting_structure": "a calculated one from the Materials Project"}, "ground_state": {"method": "r²SCAN+rVV10", "program": "dft", "energy_above_hull_meV_per_atom": 42, "magnetic_order": "none"}, "notes_on_the_results": {"notes": ["Every transition is moved up by 0.85 eV, which makes the least direct gap 3.82 eV, as in HSE06. The band gap in HSE06 is 3.78 eV, and without phonons nothing is absorbed between the two.", "The transition across r²SCAN+rVV10's least direct gap, at Γ, is forbidden or nearly so: its Kane energy 2|p|²/m is under 0.01 eV. The first transition at that point whose mean Kane energy is 1 eV or more lies 1.12 eV higher.", "Direct absorption that is under 1 per μm, but can still matter in a thick piece, begins at the least direct gap of 3.82 eV.", "Some polarisation reaches 1 per μm at 3.95 eV, and at 4.44 eV all of them do, a spread of 0.49 eV. The first polarisation lies at 27° from c and the last at 33° from a, 73° apart.", "Up to 11 eV, the mean ε₂, smoothed by 0.1 eV, has a peak of 4.5 at 7.2 eV."]}, "run_times": {"this_property": ["HSE06 single point with band energies (72 atoms, 9 k-points, bands at 8 k-points): 52 s on 32 vCPUs (AMD EPYC).", "r²SCAN+rVV10 single point with independent-particle optics (72 atoms, 18 k-points, 417 bands, k·p interpolation between the k-points): 1.7 min on 16 vCPUs (AMD EPYC).", "r²SCAN+rVV10 single point with independent-particle optics (72 atoms, 18 k-points, 1 k-point for the optics, 115 empty bands): 64 s on 16 vCPUs (AMD EPYC).", "Together these used 72 vCPU-minutes."]}}